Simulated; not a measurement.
{"formula": "TiFe6Ge6", "space_group": "P6/mmm", "property": "phonon-limited electrical resistivity", "method": {"name": "Harmonic phonons and their coupling to each spin's electrons by linear response in PBEsol, without spin–orbit coupling, and then the Boltzmann equation with the spins held in the ground state's order, whose result our own script scales to the converged plasma energies", "program": "dft", "known_error": "It leaves out magnons and disorder of the spins, and in our tests it gave 0.24 to 0.79 times the measured resistivities of seven magnets that are ordered at 300 K, and Fe's current a polarisation of 21%, against 77% measured in a film (arXiv:2412.20531)."}, "notes": ["The mesh of phonons stands for a supercell 15 Å wide.", "Magnons and disorder of the spins are left out. They add to the resistivity and mix the two spins' currents, the more so the nearer the ordering temperature is, which isn't calculated here.", "A magnet's phonons are interpolated plainly, with no correction from the mesh for the Fermi surface, which can put λ a fifth or more off.", "These numbers are for spins that are held in order, which can itself make directions differ. If the real crystal orders only below 300 K, or not at all, then at 300 K its current isn't polarised, and any disordered moments may scatter more than the phonons do.", "It's in PBEsol since we don't run r²SCAN's linear response on magnets.", "The remaining notes are on the crystal's structure and ground state.", "r²SCAN puts the magnetic metals Cr, Fe and Co too low in energy beside many of their compounds, so one that has been made can seem unstable, most of all where that element is among its competing phases.", "r²SCAN can give a metal moments that are too large, or that the real one lacks, and can choose the wrong order."], "caution": "Some of these results are doubtful; see the notes after them.", "structure": {"cell": {"a": 5.024, "c": 8.077}, "sites": [["Ti", "1a", 0, 0, 0], ["Fe", "6i", 0.5, 0, 0.2494], ["Ge", "2c", "1/3", "2/3", 0], ["Ge", "2d", "1/3", "2/3", 0.5], ["Ge", "2e", 0, 0, 0.3308]], "relaxed_in": "r²SCAN", "starting_structure": "a calculated one from the Materials Project"}, "values": {"resistivity_300K_microohm_cm": 130, "resistivity_by_axis_300K_microohm_cm": {"a": 140, "c": 110}, "current_weighted_mean_free_path_300K_nm": 2.2, "size_of_the_currents_spin_polarisation_percent": 0, "carriers_by_spin": {"each": {"plasma_energy_eV": 1.5, "states_at_fermi_level_per_eV_per_atom": 0.3, "electron_phonon_coupling_lambda": 0.53, "transport_electron_phonon_coupling": 0.54}}}, "ground_state": {"method": "r²SCAN", "program": "dft", "energy_above_hull_meV_per_atom": 7, "magnetic_order": "antiferromagnetic"}, "notes_on_the_results": {"notes": ["The ground state is a semimetal, whose bands overlap by under 0.5 eV, so the values depend strongly on where the functional puts the bands' edges. Two such crystals that we compared with measurements got only about a third of their measured resistivities.", "The values aren't for the structure given, but for the one to which it relaxes again in PBEsol, where its volume is 5.9% smaller. The moments within its atoms' spheres are 39% below the ground state's.", "The resistivity that is given without an axis is the inverse of the conductivity's mean over directions, any mean free path is a mean too, and each plasma energy a root mean square. The mean free path is so short that a real crystal's resistivity would begin to saturate.", "The two spins conduct alike along every direction, so the current isn't polarised.", "Any mean free path isn't scaled to the converged plasma energies, and its convergence wasn't checked. With an eighth of the points on the mesh for the Fermi surface, the resistivity differs by up to 2%. For a spin that carries much of the current, the density of states on the mesh for the Fermi surface is 7% below the converged one, so λ is probably about as much too low. The phonons' own mesh wasn't refined. At q = (0.5, 0, 0) and q = (0.5, 0, 0.5) in the reciprocal axes of the cell that is given, where a distortion would double the primitive cell, the phonons are merely interpolated, so an instability there could be missed."]}, "run_times": {"this_property": ["PBEsol single point, 2 runs (13 atoms, spin-polarised): 11 s (75 k-points) and 43 s (700 k-points) on 4 vCPUs (AMD EPYC).", "PBEsol relaxation (13 atoms, 320 k-points, spin-polarised, 6 steps): 18 s on 16 vCPUs (AMD EPYC).", "PBEsol DFPT electron–phonon coupling with its ground state and Boltzmann resistivity (13 atoms, 144 k-points, 18-point q-mesh, 3,888-point fine k- and q-mesh, spin-polarised): 87 min on 60 vCPUs (Intel Xeon).", "Together these used 87 vCPU-hours."]}}